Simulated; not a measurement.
{"material": "amorphous Ge₃₆As₂₆Se₃₈", "family": "selector and phase-change alloys", "design": {"base": "As", "second": "Ge", "second_percent": 36, "third": "Se", "third_percent": 38, "fourth": null, "fourth_percent": 0}, "nominal_atomic_percent": {"As": 26.0, "Ge": 36.0, "Se": 38.0}, "method": "One cell of this glass, which learned potentials quenched from the melt and DFT then relaxed. One cell's values scatter about the glass's. The melts were cooled under a load, which was chosen to bring six trial glasses near their measured densities. So fast a quench leaves more disorder than a real glass has, and the composition may really crystallise or unmix. VASP then calculated the cells in r²SCAN+rVV10 at one k-point, without spin. A cell counts as relaxed if no force is over 0.15 eV/Å. A learned potential proposes how the ions follow a strain or a field, and directions in which it slides are pinned. That can leave one cell's modulus a fifth too high. The moduli are Voigt's averages, an upper bound. Neighbours are counted within 0.4 Å of the sum of their covalent radii but not across four-membered rings, and their means are over the atoms. The mean bond length averages each kind of bond's median. The formation energy is from the elements' crystals and molecules, whose runs had their own cutoff and k-meshes, with no correction. The electrons' responses are plain r²SCAN's. The spectrum is of independent electrons on a finer mesh, with the empty bands raised by HSE06's shift. Tauc's line is fitted where α is 100,000 to 400,000 per cm. The index is at 1550 nm, from that spectrum alone. The index leaves out the defects' absorption, below the Tauc gap or under 0.25 eV in r²SCAN. A nearly gapless cell's index can be a fifth from the others'.", "check_against_measurements": {"summary": "Against measurements on chalcogenide films and glasses, this method's mean error, and its root-mean-square error in a change, were: density 3% low and 4% (32 cases, and 1 with no value); Young's modulus 14% low and 20% (32 cases); index 7% high and 11% (18 cases); dielectric constant κ 4% high and 24% (8 cases, and 2 with no value); Tauc gap 22% low and 29% (27 cases). Over amorphous materials of all sorts, they were 1% high and 2% for 50 bond lengths, and 1% high and 13% for 53 coordination numbers. Between like materials the Tauc gap did no better than predicting no change. There were too few cases to judge dielectric constant κ. No formation energy or thermal conductivity was compared.", "properties": {"density": {"bar": "met", "least_change_taken_as_resolved": "10%"}, "Young's modulus": {"bar": "missed, with an error in a change of 20%, against a bar of 13% and 44% for predicting no change", "least_change_taken_as_resolved": "22%"}, "refractive index": {"bar": "missed, with an error in a change of 11%, against a bar of 3.5% and 22% for predicting no change", "least_change_taken_as_resolved": "13%"}, "mean bond length": {"bar": "missed, with an error in a change of 2.7% among films, against a bar of 2% and 22% for predicting no change", "least_change_taken_as_resolved": "4%"}, "mean coordination number": {"bar": "missed, with an error in a change of 13% (15% among films), against a bar of 10% and 69% for predicting no change", "least_change_taken_as_resolved": "17%"}}, "failed": {"Tauc gap, between like materials": "an error in a change of 29%, against a bar of 9% and 24% for predicting no change"}}, "atoms_in_the_cell": {"As": 26, "Ge": 36, "Se": 38}, "density_g_per_cm3": 4.57, "youngs_modulus_gpa": 26.649, "mean_coordination": 2.96, "mean_bond_length_angstrom": 2.45, "formation_energy_ev_per_atom": -0.056, "static_dielectric_constant": 14.606, "refractive_index": 3.415, "tauc_gap_ev": 1.035, "bulk_modulus_gpa": 19.138, "shear_modulus_gpa": 10.509, "electronic_dielectric_constant": 10.019, "hse06_gap_between_levels_at_gamma_ev": 0.619, "failures": [], "structure_from_the_learned_potential": {"cubic_cell_side_angstrom": 13.949, "positions_angstrom": {"As": [[5.562, 10.384, 11.185], [5.514, 0.131, 5.487], [7.183, 10.226, 4.058], [11.796, 8.562, 5.343], [2.563, 1.494, 5.947], [3.44, 13.154, 6.515], [13.851, 10.635, 11.558], [2.378, 10.629, 11.322], [11.456, 7.4, 9.363], [0.686, 13.773, 9.257], [3.127, 13.155, 2.29], [11.529, 6.189, 5.006], [0.28, 9.111, 5.097], [7.102, 0.884, 9.172], [8.531, 7.026, 3.289], [11.202, 9.449, 3.073], [4.262, 13.465, 8.896], [12.575, 10.8, 7.877], [11.08, 12.242, 9.24], [4.912, 2.418, 6.213], [9.163, 13.031, 2.618], [7.852, 9.034, 1.967], [9.55, 8.798, 8.716], [0.832, 11.894, 7.67], [13.21, 5.576, 6.709], [5.215, 2.393, 8.672]], "Ge": [[13.047, 9.206, 9.648], [4.397, 3.145, 2.559], [9.973, 0.337, 11.433], [7.32, 5.376, 1.946], [2.489, 6.114, 4.901], [2.078, 10.132, 8.914], [11.24, 4.234, 11.388], [1.11, 5.745, 13.351], [9.474, 10.954, 3.939], [13.148, 5.271, 3.338], [12.837, 7.134, 13.356], [10.944, 0.446, 7.963], [9.259, 2.059, 8.837], [9.466, 13.693, 6.169], [0.59, 13.147, 1.464], [6.812, 7.932, 4.88], [6.764, 11.591, 0.454], [3.882, 0.185, 0.155], [12.926, 9.719, 13.695], [3.31, 6.249, 10.866], [0.954, 4.526, 1.67], [6.476, 4.58, 9.058], [5.263, 11.234, 8.863], [6.393, 7.737, 7.383], [2.835, 1.38, 3.41], [11.054, 6.69, 11.654], [11.109, 13.224, 0.549], [7.235, 13.543, 7.095], [3.996, 2.952, 11.659], [11.984, 3.632, 7.598], [2.509, 13.004, 10.639], [10.844, 4.332, 1.104], [5.539, 8.388, 1.718], [12.946, 12.802, 10.662], [8.263, 8.742, 10.81], [13.312, 10.695, 3.418]], "Se": [[12.366, 0.422, 12.281], [0.677, 10.404, 1.34], [12.288, 3.426, 13.394], [0.973, 2.133, 2.036], [13.597, 12.97, 3.809], [9.005, 0.119, 13.572], [11.547, 3.337, 3.07], [12.731, 1.516, 6.789], [4.6, 8.066, 3.902], [8.612, 6.784, 7.863], [4.6, 10.226, 0.627], [10.34, 11.537, 6.015], [7.246, 11.211, 7.602], [0.608, 4.229, 5.22], [8.897, 7.175, 12.468], [9.591, 0.879, 4.123], [9.626, 3.744, 7.222], [3.973, 9.68, 7.606], [9.232, 2.922, 11.11], [2.747, 7.41, 13.069], [2.061, 0.463, 12.539], [4.841, 2.474, 0.263], [6.002, 8.138, 10.364], [5.542, 13.123, 12.782], [1.759, 4.21, 11.559], [8.614, 4.002, 0.44], [1.009, 8.033, 8.915], [4.962, 5.815, 7.607], [3.106, 5.23, 2.557], [10.819, 10.769, 13.701], [5.455, 4.926, 11.433], [11.507, 6.659, 1.36], [6.386, 3.875, 3.597], [5.707, 6.333, 0.493], [1.009, 7.541, 3.449], [6.789, 13.196, 2.398], [7.889, 10.987, 11.494], [12.826, 3.474, 9.838]]}}, "structure_relaxed_by_dft": {"cubic_cell_side_angstrom": 14.008, "positions_angstrom": {"As": [[5.495, 10.473, 11.236], [5.503, 0.153, 5.505], [7.174, 10.132, 4.022], [11.901, 8.586, 5.403], [2.615, 1.52, 5.965], [3.446, 13.188, 6.539], [13.901, 10.624, 11.589], [2.394, 10.678, 11.352], [11.449, 7.441, 9.368], [0.67, 13.818, 9.343], [3.185, 13.247, 2.256], [11.609, 6.217, 5.051], [0.336, 9.119, 5.09], [7.049, 0.982, 9.174], [8.588, 7.059, 3.186], [11.231, 9.455, 3.133], [4.289, 13.534, 8.919], [12.588, 10.869, 7.902], [11.102, 12.313, 9.31], [4.961, 2.469, 6.134], [9.148, 12.987, 2.69], [7.909, 9.044, 1.883], [9.587, 8.947, 8.854], [0.767, 11.992, 7.707], [13.313, 5.58, 6.773], [5.254, 2.558, 8.634]], "Ge": [[13.068, 9.238, 9.668], [4.423, 3.162, 2.556], [10.07, 0.249, 11.626], [7.39, 5.4, 1.865], [2.634, 6.209, 4.802], [2.058, 10.213, 8.92], [11.365, 4.153, 11.453], [1.056, 5.84, 13.449], [9.451, 10.91, 4.026], [13.256, 5.264, 3.395], [12.841, 7.146, 13.404], [10.95, 0.461, 8.05], [9.278, 2.101, 8.92], [9.501, 13.728, 6.224], [0.572, 13.167, 1.502], [6.834, 7.795, 4.858], [6.774, 11.686, 0.504], [3.917, 0.218, 0.105], [12.938, 9.719, 13.706], [3.348, 6.368, 10.976], [0.928, 4.559, 1.652], [6.53, 4.729, 8.977], [5.285, 11.307, 8.9], [6.31, 7.93, 7.31], [2.85, 1.404, 3.405], [11.106, 6.626, 11.646], [11.107, 13.125, 0.788], [7.241, 13.643, 7.119], [3.997, 3.032, 11.732], [12.062, 3.635, 7.655], [2.546, 13.047, 10.671], [10.911, 4.37, 1.111], [5.581, 8.422, 1.611], [13.0, 12.826, 10.75], [8.237, 8.683, 10.908], [13.352, 10.695, 3.42]], "Se": [[12.431, 0.32, 12.445], [0.621, 10.417, 1.319], [12.364, 3.395, 13.5], [1.078, 2.167, 1.875], [13.735, 12.957, 3.87], [9.132, 0.166, 13.813], [11.63, 3.371, 3.085], [12.701, 1.501, 6.775], [4.629, 8.078, 3.796], [8.671, 7.159, 7.603], [4.604, 10.281, 0.562], [10.308, 11.527, 6.113], [7.287, 11.315, 7.641], [0.66, 4.255, 5.24], [8.926, 7.017, 12.46], [9.765, 0.765, 4.125], [9.702, 3.941, 7.494], [3.998, 9.683, 7.69], [9.347, 2.827, 11.24], [2.701, 7.489, 13.2], [2.089, 0.47, 12.549], [4.882, 2.505, 0.228], [5.943, 8.184, 10.498], [5.603, 13.214, 12.829], [1.724, 4.328, 11.669], [8.699, 3.942, 0.441], [0.983, 8.101, 8.914], [4.941, 5.909, 7.565], [3.114, 5.241, 2.452], [10.815, 10.698, 13.815], [5.465, 4.969, 11.428], [11.508, 6.697, 1.368], [6.407, 3.969, 3.557], [5.774, 6.352, 0.394], [0.98, 7.572, 3.403], [6.746, 13.259, 2.51], [7.859, 10.924, 11.663], [12.915, 3.32, 9.879]]}}, "run_times": ["melt and quench on a learned NEP in LAMMPS, and an anneal on PET-MAD-S 1.6, 6 runs (100 atoms): 1,165 to 1,392 s each on 4 vCPUs (AMD EPYC).", "r²SCAN+rVV10 relaxation in VASP, 6 runs (100 atoms): 890 to 1,498 s each on 16 vCPUs (AMD EPYC).", "r²SCAN response to a field in VASP, 4 runs (100 atoms): 1,472 to 3,930 s each on 16 vCPUs (AMD EPYC).", "r²SCAN+rVV10 force constants in VASP, 4 runs (100 atoms): 526 to 707 s each on 16 vCPUs (AMD EPYC).", "r²SCAN+rVV10 elastic constants in VASP, 6 runs (100 atoms): 828 to 1,061 s each on 16 vCPUs (AMD EPYC).", "HSE06 levels in VASP, 4 runs (100 atoms): 177 to 245 s each on 16 vCPUs (AMD EPYC).", "r²SCAN optical spectrum in VASP, 4 runs (100 atoms): 575 to 694 s each on 16 vCPUs (AMD EPYC)."]}